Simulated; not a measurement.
{"formula": "Ba5Bi5O13", "space_group": "C2", "property": "relaxed structure and formation energy", "method": {"name": "r²SCAN", "program": "dft", "known_error": "On oxides and halides in our tests, it missed measured formation enthalpies by 0.07 eV per atom and volumes by 1% on average. Its competing phases and elements may have used one too. Put on one zero, their energies agreed within 0.13 meV per atom in nine of ten, but about one magnetic run in fifty ended in another state."}, "notes": ["The values with spin–orbit coupling rest on a further run, with no atom moved. All the others leave it out. In our tests on four compounds of Pb, formation energies lay 0.12 eV per atom below measured enthalpies on average without the coupling, and 0.03 below with it.", "The hull is built from a list of measured and predicted phases of these elements, in the same method. Most of those were relaxed by a learned potential and then loosely by DFT, which in a few left the potential's cell as it was.", "Without spin–orbit coupling, which lowers free atoms of Tl, Pb, Bi and Po, the cohesive energy is too high.", "A label such as Ba1 counts that element's sites, in the structure's order.", "The formation energy is relative to bcc Ba, rhombohedral Bi and O₂ molecules."], "caution": "Some of these results are doubtful; see the notes after them.", "structure": {"cell": {"a": 11.178, "b": 5.965, "c": 25.752, "beta": 101.39}, "sites": [["Ba", "4c", 0.0749, 0, 0.1492], ["Ba", "4c", 0.0407, 0.5962, 0.6512], ["Ba", "4c", 0.1573, 0.1412, 0.4541], ["Ba", "4c", 0.148, 0.4428, 0.9593], ["Ba", "4c", 0.221, 0.0389, 0.7501], ["Bi", "2a", 0, 0.9656, 0], ["Bi", "2b", 0, 0.6395, 0.5], ["Bi", "4c", 0.1181, 0.0607, 0.3006], ["Bi", "4c", 0.0742, 0.5214, 0.8011], ["Bi", "4c", 0.2267, 0.4703, 0.1059], ["Bi", "4c", 0.1904, 0.1181, 0.6029], ["O", "4c", 0.0004, 0.323, 0.2656], ["O", "4c", 0.0133, 0.813, 0.7442], ["O", "4c", 0.0886, 0.5384, 0.1684], ["O", "4c", 0.0294, 0.1355, 0.6325], ["O", "4c", 0.1612, 0.9429, 0.9547], ["O", "4c", 0.1074, 0.655, 0.4423], ["O", "4c", 0.1223, 0.4063, 0.5426], ["O", "4c", 0.0771, 0.2446, 0.0509], ["O", "4c", 0.1262, 0.9047, 0.539], ["O", "4c", 0.1487, 0.7511, 0.0683], ["O", "4c", 0.2485, 0.3325, 0.3442], ["O", "4c", 0.1336, 0.192, 0.8437], ["O", "4c", 0.2306, 0.0484, 0.2433]], "relaxed_in": "r²SCAN", "before_relaxation": {"source": "a calculated one from the Alexandria database", "space_group": "C2", "cell": {"a": 11.188, "b": 6.135, "c": 25.775, "beta": 100.18}, "sites": [["Ba", "4c", 0.0712, 0, 0.1466], ["Ba", "4c", 0.0736, 0.5745, 0.6462], ["Ba", "4c", 0.1468, 0.1031, 0.4529], ["Ba", "4c", 0.1489, 0.4602, 0.9529], ["Ba", "4c", 0.2468, 0.0322, 0.7533], ["Bi", "2a", 0, 0.962, 0], ["Bi", "2b", 0, 0.6035, 0.5], ["Bi", "4c", 0.0884, 0.0637, 0.2974], ["Bi", "4c", 0.0929, 0.5345, 0.8002], ["Bi", "4c", 0.216, 0.4783, 0.1022], ["Bi", "4c", 0.2175, 0.0821, 0.6029], ["O", "4c", 0.023, 0.3832, 0.2678], ["O", "4c", 0.0356, 0.8847, 0.7734], ["O", "4c", 0.0586, 0.4799, 0.1511], ["O", "4c", 0.0701, 0.0567, 0.657], ["O", "4c", 0.1122, 0.9304, 0.9333], ["O", "4c", 0.114, 0.6378, 0.4338], ["O", "4c", 0.1201, 0.3586, 0.5511], ["O", "4c", 0.1248, 0.2069, 0.0459], ["O", "4c", 0.1341, 0.8736, 0.5421], ["O", "4c", 0.1404, 0.6962, 0.0422], ["O", "4c", 0.2081, 0.2555, 0.36], ["O", "4c", 0.2126, 0.277, 0.8496], ["O", "4c", 0.248, 0.0705, 0.2486]]}}, "values": {"formation_energy_eV_per_atom": -2.013, "energy_above_hull_meV_per_atom": 57, "cohesive_energy_eV_per_atom": 4.56, "band_gap_eV": 0.64, "gap_is_direct": true, "least_direct_gap_eV": 0.64, "density_g_per_cm3": 7.65, "volume_Å3_per_atom": 18.3, "magnetic_order": "none", "formation_energy_with_spin_orbit_eV_per_atom": -1.925, "band_gap_with_spin_orbit_eV": 0.63, "least_direct_gap_with_spin_orbit_eV": 0.63, "dimensions_of_bonding": 3, "is_polar": true, "nearest_neighbours_Å": {"Bi–O": 2.04, "Ba–O": 2.64}, "neighbours": {"Ba1 and Ba4": "8 O at 2.64 to 3.38 Å [more O from 3.62 Å]", "Ba2": "8 O (5 at 2.66 to 2.80 and 3 at 3.25 to 3.35 Å) [2 more O at 3.62 to 3.71 Å]", "Ba3 and Ba5": "9 O at 2.66 to 3.47 Å [more O from 3.51 Å]", "Bi1": "6 O (2 at 2.19, 2 at 2.34 and 2 at 2.52 Å)", "Bi2": "6 O (2 at 2.09, 2 at 2.10 and 2 at 2.22 Å) [BiO₆ octahedron, angles 84 to 97°]", "Bi3, Bi4 and Bi6": "5 O (4 at 2.09 to 2.34 and 1 at 2.65 to 2.75 Å)", "Bi5": "5 O at 2.04 to 2.47 Å [BiO₅ square pyramid]", "O1 and O9": "2 Bi at 2.09 to 2.22 Å (150 to 151° apart) and 2 Ba at 2.68 to 2.96 Å", "O2, O7, O11 and O12": "2 Bi at 2.10 to 2.34 Å (152 to 158° apart) and 3 Ba (2 at 2.64 to 2.92 and 1 at 3.29 to 3.39 Å)", "O3 and O10": "2 Bi (1 at 2.04 to 2.12 and 1 at 2.47 to 2.52 Å) and 3 Ba (2 at 2.68 to 2.81 and 1 at 3.25 to 3.35 Å)", "O4": "2 Bi at 2.09 and 2.65 Å and 4 Ba (2 at 2.74 to 2.79 and 2 at 3.25 to 3.39 Å)", "O5": "2 Bi at 2.19 and 2.34 Å (163° apart) and 4 Ba (1 at 2.75, 2 at 2.99 and 1 at 3.38 Å)", "O6": "2 Bi at 2.09 and 2.75 Å and 3 Ba (1 at 2.66, 1 at 2.96 and 1 at 3.12 Å)", "O8": "2 Bi at 2.19 and 2.38 Å (159° apart) and 3 Ba (1 at 2.74, 1 at 2.88 and 1 at 2.93 Å)", "O13": "2 Bi at 2.12 and 2.66 Å and 4 Ba at 2.71 to 3.35 Å"}, "shortest_distances_of_other_pairs_Å": {"Ba–Bi": 3.55, "Ba–Ba": 3.94, "Bi–Bi": 3.95}, "lowest_mixture_of_other_formulas": [{"formula": "Ba2Bi2O5", "space_group": "P2_1/c", "share_of_atoms": 0.783, "formation_energy_eV_per_atom": -2.091, "structure_is_from": "the Materials Project"}, {"formula": "BaBiO3", "space_group": "C2/m", "share_of_atoms": 0.217, "formation_energy_eV_per_atom": -1.995, "structure_is_from": "the Materials Project"}], "energy_above_that_mixture_meV_per_atom": 57}, "notes_on_the_results": {"notes": ["DFT reaches this structure both by itself and after a learned potential has taken the relaxation's first steps. No distortion of lower symmetry was looked for, except any that an order of spins or orbitals brings, so the crystal may be unstable against one.", "With a gap as narrow as this crystal's, r²SCAN can put the wrong valley lowest, as it does in Ge.", "The crystal's relaxation moved far from the starting structure.", "Through its 8 to 9 O, each Ba shares faces with 1 to 3 Ba and 1 to 3 Bi, edges with 1 to 3 Ba and 2 to 6 Bi, and corners with 6 to 9 Ba and 1 to 3 Bi. Through its 5 to 6 O, each Bi shares faces with 2 to 4 Ba, edges with 4 to 6 Ba, and corners with 0 to 2 Ba and 5 to 6 Bi (Bi–O–Bi 150 to 163°).", "Another structure of this formula, one from the Materials Project in space group C2 too, lies 1 meV per atom above the crystal, which counts as a tie, and has nearly the same volume.", "No moments survive from a start with parallel spins.", "The band gap is direct, at the zone-boundary point k = (0, 0, 0.5). Here k is in the reciprocal axes of the conventional cell.", "Spin–orbit coupling changes the gap by at most a third, and on average narrows the direct gaps by under a third of the least one, so the bands are taken not to be inverted by it. Its band edges weren't searched for again with spin–orbit coupling, so its gap with that may be too wide.", "At its size, the gap in r²SCAN is typically 20 to 40% too narrow, by our tests, and can be under half the real one."]}, "run_times": {"relaxation_and_ground_state": ["The learned potential PET-MAD, first guess at the structure, which DFT may not use (46 atoms): 20 s on 4 vCPUs (Intel Xeon).", "r²SCAN single point, 4 runs (46 atoms): from 30 s (25 k-points) to 44 s (15 k-points, spin-polarised) on 16 vCPUs (AMD EPYC), summing to 2.4 min.", "r²SCAN relaxation, 3 runs (46 atoms, 25 k-points): from 1.7 min (16 steps) to 3.2 min (24 steps) on 16 vCPUs (AMD EPYC), summing to 6.6 min.", "r²SCAN single point with band energies, 2 runs (46 atoms, 36 k-points): 37 s (bands at 17 k-points) and 87 s (bands at 78 k-points) on 16 vCPUs (AMD EPYC).", "r²SCAN+SOC single point with band energies (46 atoms, 25 k-points, bands at 10 k-points): 2.0 min on 16 vCPUs (AMD EPYC).", "Together these used 3.5 vCPU-hours."]}}